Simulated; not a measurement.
{"formula": "NiPNO5", "space_group": "Pmn2_1", "property": "Bader charges", "method": {"name": "r²SCAN+U+rVV10 (U = 2.4 eV on Ni), with Bader's analysis of the density", "program": "our DFT code", "known_error": "In our tests on over 100 crystals, our DFT code's and VASP's mean charges of an element differed by 0.01 e in the median, and by about 0.3 e at most, in perchlorates, where our DFT code's match a calculation with all the electrons."}, "notes": ["Sites are numbered by element in the order of the structure's list, and are given only where an element's atoms differ by 0.05 e or more.", "A Bader charge is not an oxidation state: in a salt it's usually smaller, and in an alloy it also counts how the atoms share the space.", "Our own script averages the atoms' charges, and gives any maximum of the density on a bond between two like atoms of a non-metal or metalloid to those atoms.", "The remaining notes are on the crystal's structure and ground state.", "In our tests on oxides of divalent Mn or Ni, the gap in r²SCAN with a U was mostly too narrow, by up to 1.8 eV.", "r²SCAN+U+rVV10 can choose the wrong magnetic order, or give one to a crystal that really has none."], "values": {"mean_charges_e": {"Ni": 1.4, "P": 3.86, "N": 0.81, "O": -1.22}, "charges_of_unlike_sites_e": {"O1": -1.5, "O2": -0.39, "O3": -1.23, "O4": -1.48}, "mean_basin_volumes_Å3": {"Ni": 11.5, "P": 2.8, "N": 10.7, "O": 15.6}}, "structure": {"cell": {"a": 6.095, "b": 6.977, "c": 5.201}, "sites": [["Ni", "2a", 0, 0.1544, 0], ["P", "2a", 0, 0.88, 0.4922], ["N", "2a", 0, 0.6972, 0.9879], ["O", "2a", 0, 0.0742, 0.3617], ["O", "2a", 0, 0.5656, 0.8687], ["O", "2a", 0, 0.9197, 0.794], ["O", "4b", 0.2042, 0.758, 0.4404]], "relaxed_in": "r²SCAN+U+rVV10 (U = 2.4 eV on Ni)", "starting_structure": "a calculated one from the Alexandria database"}, "ground_state": {"method": "r²SCAN+U+rVV10", "program": "our DFT code", "energy_above_hull_meV_per_atom": 230, "magnetic_order": "antiferromagnetic"}, "notes_on_the_results": {"notes": ["The basins leave out 7% of the cell, where the density is under 0.001 electrons per bohr³."]}, "run_times": {"this_property": ["Our DFT code, r²SCAN+U+rVV10 single point with Bader charges (32 atoms, 96 k-points, spin-polarised): 2.6 min on 16 vCPUs (AMD EPYC)."]}}